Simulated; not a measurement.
{"formula": "C5H11MnNO6", "space_group": "Cc", "property": "effective masses", "method": {"name": "r²SCAN+U+rVV10 without spin–orbit coupling or phonons, as the bare bands' conductivity masses, averaged over each edge's carriers at 300 K", "program": "The DFT code and BoltzTraP2 26.3.1"}, "notes": ["A carrier's mass is the harmonic mean over directions.", "The distance to the next band is the least at one k-point, among the states within 0.1 eV of the edge.", "The moments are held in their order, which a real crystal may have lost at 300 K. Another order, even of nearly the same energy, can halve or double a heavy mass.", "Values are capped at 50 mₑ. A heavier mass is only rough, and the interpolation's noise can make it far too light.", "These masses can depend strongly on the U, and with the same U two codes differed by a quarter in one of our tests. Real carriers in such a crystal may hop as small polarons, which are left out.", "Coordinates of k are in the reciprocal axes of the conventional cell.", "The remaining notes are on the crystal's structure and ground state.", "In our tests on oxides of divalent Mn or Ni, the gap in r²SCAN with a U was mostly too narrow, by up to 1.8 eV.", "r²SCAN+U+rVV10 can choose the wrong magnetic order, or give one to a crystal that really has none."], "caution": "Some of these results are doubtful; see the notes after them.", "structure": {"cell": {"a": 14.338, "b": 8.313, "c": 8.728, "beta": 121.8}, "sites": [["N", "4a", 0.0039, 0.1976, 0.0073], ["H", "4a", 0.0116, 0.3926, 0.8612], ["H", "4a", 0.0631, 0.2072, 0.8339], ["H", "4a", 0.0535, 0.336, 0.5186], ["H", "4a", 0.114, 0.3622, 0.199], ["H", "4a", 0.1129, 0.1676, 0.2863], ["H", "4a", 0.1766, 0.1968, 0.1595], ["H", "4a", 0.2701, 0.0425, 1.0295], ["H", "4a", 0.2964, 0.4369, 0.4468], ["H", "4a", 0.4179, 0.2626, 0.2275], ["H", "4a", 0.4418, 0.2531, 0.5212], ["H", "4a", 0.4914, 0.4265, 0.49], ["Mn", "4a", 0.3025, 0.2514, 0.7679], ["C", "4a", 0.0544, 0.2031, 0.5201], ["C", "4a", 0.1094, 0.2331, 0.1755], ["C", "4a", 0.2655, 0.4752, 0.005], ["C", "4a", 0.3298, 0.0281, 0.514], ["C", "4a", 0.4984, 0.2368, 0.3451], ["O", "4a", 0.1448, 0.1317, 0.6037], ["O", "4a", 0.2515, 0.3331, 0.948], ["O", "4a", 0.2467, 0.4752, 0.622], ["O", "4a", 0.3572, 0.1644, 0.5899], ["O", "4a", 0.3663, 0.03, 0.9237], ["O", "4a", 0.4629, 0.3682, 0.9358]], "relaxed_in": "r²SCAN+U+rVV10 (U = 1.7 eV on Mn)", "starting_structure": "a measured one from the Crystallography Open Database"}, "values": {"electron_mass_mₑ": 11, "electron_masses_by_direction_mₑ": {"at 24° from the normal to the ab plane": 7.0, "along b": 14, "at 2° from [10−1]": 14}, "electron_density_of_states_mass_mₑ": 9.3, "effective_density_of_conduction_states_at_300_K_per_cm3": 7.2e+20, "conduction_bottom_at": "Γ", "distance_to_the_next_conduction_band_of_its_spin_eV": 0.02, "hole_mass_mₑ": 30, "hole_masses_by_direction_mₑ": {"along b": 14, "along c": 41, "normal to the bc plane": "over 50"}, "hole_density_of_states_mass_mₑ": 20, "effective_density_of_valence_states_at_300_K_per_cm3": 2.2e+21, "valence_top_at": "zone-boundary point k = (0, 0, 0.5)", "distance_to_the_next_valence_band_of_its_spin_eV": 0.06}, "ground_state": {"method": "r²SCAN+U+rVV10", "program": "dft", "energy_above_hull_meV_per_atom": 120, "magnetic_order": "antiferromagnetic"}, "notes_on_the_results": {"notes": ["The valence band comes within 0.02 eV of its top at Γ too.", "Holes, whose edge lies at the zone-boundary point k = (0, 0, 0.5): 13.7 mₑ along b, 40.6 along c and 520 normal to the bc plane, with a harmonic mean of 30.1. Their band comes within 0.02 eV of that edge at Γ, where the gap counts as direct. Their density-of-states mass, with all bands and valleys, is 19.8 mₑ. At the edge's own wavevector, the next band of its spin lies 0.12 eV lower. Among the states within 0.1 eV of the edge, that vertical distance falls to about 0.06 eV.", "The remaining notes are on the crystal's structure and ground state.", "In rougher runs, whose k-points may differ, another magnetic order has nearly the lowest one's energy, and a gap in r²SCAN+U+rVV10 that is about 0.4 eV narrower."], "on_the_method": {"known_error": "We have no test on magnets or on bands as narrow as its electrons' and holes', whose masses depend strongly on the functional and the U, and whose real carriers often hop as small polarons."}}, "run_times": {"this_property": ["r²SCAN+U+rVV10 single point with band energies, 5 runs (48 atoms, 96 k-points, spin-polarised): from 59 s (bands at 1 k-point) to 4.4 min (bands at 320 k-points) on 16 vCPUs (AMD EPYC), summing to 15 min.", "BoltzTraP2, band interpolation and Boltzmann transport (48 atoms, 12 bands, 327 irreducible k-points): 7 s on 4 vCPUs (AMD EPYC).", "Together these used 3.9 vCPU-hours."]}}